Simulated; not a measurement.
{"formula": "Cu17In2", "space_group": "R-3m", "property": "vacancy", "of": {"defect": "In vacancy", "ends_as": "another defect, in which one Cu atom has moved into the empty site", "charge": 0}, "method": {"name": "r²SCAN supercell, relaxed in a fixed cell", "program": "dft", "known_error": "In 25 pure metals the vacancy's energy was 0.3 eV from the measured one on average and up to 1.1 eV off; no alloy or metallic compound was checked, and of magnetic compounds only two oxides, whose O vacancies were 0.3 and 0.9 eV too high."}, "notes": ["It is in a supercell of 76 atoms that repeats every 10.4 Å.", "In the compound the chemical potential of In is at most its element's, and wherever it is lower, the vacancy costs less by as much."], "structure": {"cell": {"a": 8.29, "c": 12.389}, "sites": [["Cu", "6c", 0, 0, 0.0977], ["Cu", "9d", 0.5, 0, 0.5], ["Cu", "18f", 0.3035, 0, 0], ["Cu", "18h", 0.1659, 0.8341, 0.488], ["In", "6c", 0, 0, 0.3415]], "relaxed_in": "r²SCAN", "starting_structure": "a calculated one from the Alexandria database"}, "values": {"formation_energy_with_its_atom_put_in_its_element_eV": 1.54, "the_same_with_no_atom_moved_eV": 1.91, "element_as": "tetragonal In (space group I4/mmm)", "change_of_net_moment_muB": 0.0}, "ground_state": {"method": "r²SCAN", "program": "dft", "energy_above_hull_meV_per_atom": 82, "magnetic_order": "none"}, "notes_on_the_results": {"notes": ["Relaxing moves the nearest atoms: 19 Cu by between 0.75 Å inwards and 0.71 Å outwards. One Cu atom has left its own site and ends in the empty one. The distances that shorten by 0.4 Å or more, to under 3.6 Å, are 3 Cu–Cu from 4.09 to 2.61 Å, 1 Cu–Cu from 6.32 to 2.67 Å, 7 Cu–Cu from 4.11 to 2.73 Å, 2 Cu–Cu from 7.46 to 2.71 Å, 1 Cu–In from 3.23 to 2.82 Å, 2 Cu–Cu from 5.90 to 2.74 Å and 23 more, which may include new bonds. Further out, 7 Cu move by 0.7 to 5.0 Å.", "One Cu lies 6.4 Å away, about as far as the supercell reaches, yet its bond to one Cu, which is 5.2 Å from the defect, goes from 2.40 to 2.57 Å. So the distortion may be that of the defect and its copies together, and a lone one's may differ. Those distances are from the nearer of the moved atom's old and new sites. A learned potential (PET-OMat) gave DFT its first guess. It also pushed the atoms around this vacancy to look for other minima, and the lowest that it reached in that way led DFT to a higher form. The potential also relaxed nearby atoms of other elements into the empty site. Only its lowest result was a further starting structure for DFT, with one Cu moved in from 4.9 Å away, though the nearest Cu lies at 2.9 Å. That led to the lowest form. A form with the site still empty could persist behind a barrier, which wasn't calculated. Such a search can miss a still lower form. Also relaxed: the same site from its first guess, 0.34 eV higher (its largest move is In's 0.25 Å); the same site from a pushed guess, 0.54 eV higher (its largest move is Cu's 3.12 Å and its shortest new contact is Cu–Cu at 2.53 Å). Part of that comparison is only on the relaxation's coarser k-points."]}, "run_times": {"this_property": ["The learned potential PET-OMat, relaxations of a supercell with a vacancy (75 atoms, 1 defect position): 40 s on 16 vCPUs (Intel Xeon).", "r²SCAN relaxation in a fixed cell, 2 runs (75 atoms, 3×3×3 k-mesh): 81 s (4 steps) and 3.4 min (5 steps) on 16 vCPUs.", "r²SCAN single point, 7 runs: from 15 s (19 atoms, 720 k-points) to 5.3 min (75 atoms, 3×3×3 k-mesh, spin-polarised) on 16 vCPUs, summing to 20 min.", "r²SCAN single point (19 atoms, 108 k-points): 33 s on 4 vCPUs (Intel Xeon).", "r²SCAN relaxation in a fixed cell, 2 runs (3×3×3 k-mesh): 4.0 min (75 atoms, 7 steps) and 19 min (76 atoms, 9 steps) on 16 vCPUs (Intel Xeon).", "r²SCAN single point, 3 runs (75 atoms): from 2.9 min (3×3×3 k-mesh, spin-polarised) to 11 min (180 k-points) on 16 vCPUs (Intel Xeon), summing to 21 min.", "Together these used 18 vCPU-hours.", "Its runs, timed or not, include those on the perfect crystal, but not any shared ones behind its element's energy.", "Besides those, the learned potential PET-OMat, relaxations with an atom of another element moved into the empty site: 14 min on 16 vCPUs (AMD EPYC), for 64 vacancies at once."]}}